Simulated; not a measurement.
{"formula": "Na3MnH6", "space_group": "Fm-3m", "property": "relaxed structure and formation energy", "method": {"name": "r²SCAN", "program": "dft", "known_error": "On compounds other than oxides and halides in our tests, it missed measured formation enthalpies by 0.06 eV per atom and volumes by 1.6% on average. Its competing phases and elements may have used any of our builds. Put on one zero, their energies agreed within 0.13 meV per atom in nine of ten, but about one magnetic run in fifty ended in another state."}, "notes": ["A learned potential took the relaxation's first steps, and DFT finished it. No distortion of lower symmetry was looked for, except any that an order of spins or orbitals brings, so the crystal may be unstable against one.", "The hull is built from a list of measured and predicted phases of these elements, in the same method. Most of those were relaxed by a learned potential and then loosely by DFT, which in a few left the potential's cell as it was.", "In our tests the cohesive energies of 22 transition metals missed by 0.4 eV per atom on average, and a compound carries its elements' errors in proportion.", "The formation energy leaves out zero-point energy, which matters with so much hydrogen.", "A label such as Na1 counts that element's sites, in the structure's order.", "The formation energy is relative to bcc Na, antiferromagnetic δ-Mn (lower in r²SCAN than its usual form) and H₂ molecules.", "Our list of phases has no other structure of this formula, so none was compared.", "r²SCAN can choose the wrong magnetic order, or give one to a crystal that really has none."], "caution": "Some of these results are doubtful; see the notes after them.", "structure": {"cell": {"a": 7.525}, "sites": [["Na", "4a", 0, 0, 0], ["Na", "8c", 0.25, 0.25, 0.25], ["Mn", "4b", 0.5, 0.5, 0.5], ["H", "24e", 0.2826, 0, 0]], "relaxed_in": "r²SCAN", "before_relaxation": {"source": "a calculated one from the Alexandria database", "space_group": "Fm-3m", "cell": {"a": 7.517}, "sites": [["Na", "4a", 0, 0, 0], ["Na", "8c", 0.25, 0.25, 0.25], ["Mn", "4b", 0.5, 0.5, 0.5], ["H", "24e", 0.2818, 0, 0]]}}, "values": {"formation_energy_eV_per_atom": -0.198, "energy_above_hull_meV_per_atom": 14, "cohesive_energy_eV_per_atom": 2.24, "band_gap_eV": 0.79, "gap_is_direct": false, "least_direct_gap_eV": 0.89, "density_g_per_cm3": 2.03, "volume_Å3_per_atom": 10.65, "magnetic_order": "ferromagnetic", "kind_of_order_is_decided_in_this_method": false, "net_moment_μB_per_formula_unit": 2.0, "dimensions_of_bonding": 3, "is_polar": false, "nearest_neighbours_Å": {"Mn–H": 1.64, "Na–H": 2.13}, "neighbours": {"Na1": "6 H at 2.13 Å [NaH₆ octahedron]", "Na2": "12 H at 2.67 Å [NaH₁₂ cuboctahedron]", "Mn": "6 H at 1.64 Å [MnH₆ octahedron]", "H": "1 Mn at 1.64 Å and 5 Na (1 at 2.13 and 4 at 2.67 Å)"}, "shortest_distances_of_other_pairs_Å": {"Na–Na": 3.26, "Na–Mn": 3.26}, "lowest_mixture_of_other_formulas": [{"formula": "Na3MnH7", "space_group": "P4_2/mnm", "share_of_atoms": 0.55, "formation_energy_eV_per_atom": -0.199, "structure_is_by_analogy": true}, {"formula": "NaMnH3", "space_group": "R-3m", "share_of_atoms": 0.25, "formation_energy_eV_per_atom": -0.179, "structure_is_from": "Alexandria"}, {"formula": "NaH", "space_group": "Fm-3m", "share_of_atoms": 0.2, "formation_energy_eV_per_atom": -0.288, "structure_is_from": "the Materials Project"}], "energy_above_that_mixture_meV_per_atom": 14}, "notes_on_the_results": {"notes": ["Opposed spins lay about as low or lower in the rougher runs, and that order may not have been relaxed in the structure by which parallel spins then gained, so the kind of order isn't decided.", "Through its 6 H, Na1 shares faces with 8 Na, and corners with 6 Mn. Through its 12 H, Na2 shares faces with 10 Na and 4 Mn, and corners with 12 Na. Through its 6 H, Mn shares faces with 8 Na, and corners with 6 Na.", "The relaxed crystal is itself among the listed phases, one from Alexandria.", "A distortion to a lower symmetry strains the crystal by up to 1.0% and shifts atoms by up to 0.04 Å, which is averaged out in the structure that is given.", "The band gap is indirect, from a point near k = (0.7, 0.5, 0.17) to X. Both edges of the gap belong to the minority spin. The least direct gap within one spin lies at a point near k = (0.74, 0.71, 0.04). Here k is in the reciprocal axes of the conventional cell.", "Without a U, the gap in r²SCAN of a compound with moments on an open d shell can be several times too narrow."]}, "run_times": {"relaxation_and_ground_state": ["The learned potential PET-OMat, first guess at the structure, which DFT may not use (10 atoms): 9 s on 4 vCPUs (AMD EPYC).", "r²SCAN single point, 8 runs (10 atoms, spin-polarised): from 5 s (5×5×5 k-mesh) to 54 s (8×8×8 k-mesh, light settings) on 4 vCPUs, summing to 3.2 min.", "r²SCAN single point, 8 runs (20 atoms, spin-polarised): from 9 s (256 k-points, light settings) to 43 s (500 k-points) on 16 vCPUs (Intel Xeon), summing to 3.2 min.", "r²SCAN relaxation, 6 runs (spin-polarised): from 12 s (10 atoms, 7×7×7 k-mesh, 5 steps) to 59 s (20 atoms, 500 k-points, 5 steps) on 16 vCPUs, summing to 3.2 min.", "r²SCAN single point (10 atoms, 7×7×7 k-mesh, light settings): 6 s on 4 vCPUs (Intel Xeon).", "r²SCAN single point, 3 runs (20 atoms, spin-polarised, light settings): from 7 s (216 k-points) to 13 s (256 k-points) on 16 vCPUs, summing to 29 s.", "r²SCAN single point, 4 runs (spin-polarised): from 20 s (20 atoms, 108 k-points) to 40 s (20 atoms, 196 k-points) on 4 vCPUs (Intel Xeon), summing to 2.2 min.", "r²SCAN relaxation, 2 runs (20 atoms, 108 k-points, spin-polarised): 20 s (6 steps) and 22 s (4 steps) on 4 vCPUs (Intel Xeon).", "r²SCAN single point with band energies, 2 runs (10 atoms, 7×7×7 k-mesh, spin-polarised): 18 s (bands at 119 k-points) and 22 s (bands at 35 k-points) on 4 vCPUs (Intel Xeon).", "Together these used 2.3 vCPU-hours."]}}